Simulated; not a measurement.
{"formula": "BiSeCl", "space_group": "Pnma", "property": "refractive index and optical absorption", "method": {"name": "r²SCAN with spin–orbit coupling, by independent particles, with the shift that would give HSE06's gap without the coupling, and without excitons, local fields or phonons", "program": "dft", "known_error": "In our tests it missed 15 measured gaps of compounds of Tl, Pb or Bi by 0.4 eV on average, mostly too low, and eight refractive indices were 4% too high."}, "notes": ["Each transition is smeared by 0.1 eV, which limits how well an onset is placed.", "The remaining notes are on the crystal's structure and ground state.", "Without spin–orbit coupling, the gap in r²SCAN+rVV10 of a compound of Pb, Bi or Po can be far wider than the real one, as it is in PbTe and Bi₂Te₃.", "With spin–orbit coupling a gap in r²SCAN+rVV10 is usually too narrow, so it needn't be nearer the real one than the gap without."], "caution": "Some of these results are doubtful; see the notes after them.", "structure": {"cell": {"a": 8.21, "b": 4.203, "c": 9.238}, "sites": [["Bi", "4c", 0.1891, 0.25, 0.0913], ["Se", "4c", 0.0291, 0.25, 0.83], ["Cl", "4c", 0.148, 0.25, 0.4324]], "relaxed_in": "r²SCAN+rVV10", "starting_structure": "a calculated one from the Materials Project"}, "values": {"refractive_index_at_long_wavelengths": 3.02, "electronic_permittivity": 9.12, "refractive_index_at_589_nm": 3.6, "refractive_index_at_589_nm_by_polarisation": {"along a": 3.35, "along b": 3.98, "along c": 3.45}, "birefringence_at_long_wavelengths": 0.338, "birefringence_at_589_nm": 0.621, "abbe_number": null, "onset_of_direct_absorption_at_1_per_μm_eV": 1.93, "onset_above_band_gap_eV": 0.08, "onset_of_direct_absorption_at_10_per_μm_eV": 2.5, "direct_absorption_at_589_nm_per_μm": 2.8, "efficiency_of_an_ideal_solar_cell_0.5_μm_thick_by_direct_absorption_percent": 23.3}, "ground_state": {"method": "r²SCAN+rVV10", "program": "dft", "energy_above_hull_meV_per_atom": 0, "magnetic_order": "none"}, "notes_on_the_results": {"notes": ["Every transition is moved up by 0.35 eV, which without the coupling would make the least direct gap 2.54 eV, as in HSE06. The coupling narrows r²SCAN's least direct gap by 0.69 eV, to 1.50 eV, which the shift makes 1.85 eV. It narrows r²SCAN's band gap by 0.68 eV, and the same change turns the 2.53 eV in HSE06 into 1.85 eV.", "The polarisations' onsets lie close together: their spread, from where one reaches 1 per μm to where all do, is 0.02 eV.", "Up to 9 eV, the mean ε₂, smoothed, has a peak of 14 at 3.6 eV.", "Light of 589 nm lies above the direct gap, so the index there is the real part of a complex one, which we haven't tested and which can change fast with the wavelength. The mean index rises by 0.6381 from 656 to 486 nm, for an Abbe number of 4.1, which doesn't count, since the crystal absorbs at or near those wavelengths.", "Sunlight (AM1.5G) offers 18.3 mA/cm² above the band gap of 1.85 eV, of which a film 500 nm thick on a mirror, with no reflection at its front, absorbs 16.4. With only the radiative loss of a perfect absorber with that gap, a film's efficiency would be 23.3%.", "Without the coupling, by the same functional and shift, absorption would reach 1 per μm at 2.58 eV, which is 0.05 eV above its band gap of 2.53 eV; the spread between polarisations would be 0.13 eV; the index at 589 nm would be 3.22; a film's efficiency would be 10.6%."]}, "run_times": {"this_property": ["r²SCAN single point, 2 runs (12 atoms): 8 s (36 k-points) and 16 s (126 k-points) on 4 vCPUs (AMD EPYC).", "r²SCAN single point with band energies (12 atoms, 36 k-points, bands at 68 k-points): 10 s on 16 vCPUs (AMD EPYC).", "r²SCAN single point with band energies, 3 runs (12 atoms, 36 k-points): from 10 s (bands at 7 k-points) to 16 s (bands at 35 k-points) on 4 vCPUs (AMD EPYC), summing to 38 s.", "HSE06 single point with band energies (12 atoms, 32 k-points, bands at 3 k-points): 27 s on 16 vCPUs (AMD EPYC).", "r²SCAN+SOC single point with band energies (12 atoms, 36 k-points, with a search for the band edges over many further k-points): 16 s on 16 vCPUs (AMD EPYC).", "r²SCAN+SOC single point with independent-particle optics (12 atoms, 72 k-points, 1,944-point k-mesh for the optics, 116 empty bands): 28 min on 32 vCPUs (AMD EPYC).", "r²SCAN single point with independent-particle optics (12 atoms, 72 k-points, 1,944-point k-mesh for the optics, 58 empty bands): 2.2 min on 16 vCPUs (AMD EPYC).", "r²SCAN single point with independent-particle optics (12 atoms, 60 k-points, 58 empty bands): 9.4 min on 4 vCPUs (AMD EPYC).", "Together these used 16 vCPU-hours."]}}